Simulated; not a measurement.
{"material": "amorphous SiO₂/largely crystalline HfO₂ with an oxide layer of 50% Mg and 50% Sr", "family": "dipole layers between amorphous silica and largely crystalline hafnia", "design": {"dopant": "Mg", "codopant": "Sr", "share": 50}, "added_cations_1e14_per_cm2": {"Mg": 3.63, "Sr": 3.63}, "method": "Learned potentials made this structure. NEP89 quenched the two films, and PET-MAD relaxed them, and then, with every mass set to 25 u, melted the middle of the stack at 5000 K, held it at 3200 K for 4.5 ps, cooled it to 1400 K in 9 ps and then to 100 K, and relaxed it. r²SCAN at 500 eV (PAW, Γ point, dipole correction) then relaxed it for up to 12 steps, towards 0.12 eV/Å. Atoms tagged 0 stayed where the potentials put them, and those tagged 2 moved as one body. The undoped stacks' and crystalline oxides' values were calculated beforehand in the DFT code, with the same PAW files. A threshold shift is the vacuum step of a blank, which is the same stack with a layer of HfO₂, less this stack's.", "check_against_measurements": "This method missed its check: for six elements, differences between mean shifts were 0.32 V off, where 0.25 was allowed and predicting no change gives 0.44. That supports a large change's direction, and not its size. The other quantities are unchecked. Measured with Sr alone, in other stacks: the most negative of five caps of unknown dose (Kirsch et al., Applied Physics Letters, 2008), whose shifts were 0.25 to 0.6 V in size (Sivasubramani et al., VLSI Symposium 2007).", "limits": "There is no silicon channel, gate metal or fixed charge, and the layer was put at the interface by hand. The potentials have no explicit long-range electrostatics. PET-MAD's energies favour large dipoles more than r²SCAN's do, so it probably exaggerates differences between layers. The slab's free faces can set its gap. The melt's height is fixed by an assumed volume for each oxide, which the added thickness mostly repeats.", "note": "This is one small glass. Its step scatters from glass to glass by 0.6 to 1.2 V, depending on the layer, so only the mean of many is a prediction. A state's shares are as the DFT code divides it among the atoms, and another division would give other shares.", "zero_of_the_shifts": "The blank only adds HfO₂ to HfO₂, which should shift nothing, yet its vacuum step lies 0.26 ± 0.05 V from that of the stack with no layer, for an unknown cause. So the zero of these shifts is unsure by about that much, and those from the blank were mostly more negative than the measured ones.", "threshold_shift_of_all_cells_V": {"mean": -0.717, "standard_error": 0.08, "cells": 128, "mean_from_the_stack_with_no_layer": -0.452}, "r2SCAN": {"vacuum_step_hafnia_less_silica_eV": -0.948, "slab_gap_eV": 4.163, "highest_filled_state_shares": {"Si": 0.0, "O": 0.94, "Hf": 0.06, "Mg": 0.0, "Sr": 0.0}, "lowest_empty_state_shares": {"Si": 0.0, "O": 0.39, "Hf": 0.61, "Mg": 0.0, "Sr": 0.0}, "threshold_shift_V": -1.454, "largest_force_left_eV_per_angstrom": 0.086, "dopants": {"Mg": {"effective_coordination_number": 4.24, "oxygen_bond_angstrom": 2.011, "share_of_its_oxygens_on_Si": 0.56, "share_of_its_oxygens_on_Hf": 0.56}, "Sr": {"effective_coordination_number": 5.0, "oxygen_bond_angstrom": 2.583, "share_of_its_oxygens_on_Si": 0.67, "share_of_its_oxygens_on_Hf": 0.38}}, "Si_O_Si_bridges": 41, "oxygens_on_one_Si": 14, "O_O_bonds": 0}, "structure_from_the_learned_potentials": {"cell_angstrom": [10.5, 10.5, 29.0], "elements": "Si O O O O O Si Si Si O O Si O O O O Si O Si O O Si Si O O O Si O O Si O O Si Si O Si O Si O O Si Si Si O O O O O Si O O O O O O O O O Si O O O Si O Si O Si O O O Si O Hf Hf Hf O O O O O O O O O O O O Hf Hf Hf O O Hf Hf Hf O Hf Hf O Hf Hf O O O O O Hf O O O Hf Hf O Hf O O O Hf O Hf O O O O O O O O Hf O O O O O O Hf Hf Hf O Hf O O O O O O Mg Mg Mg Mg O Sr Sr Sr O O O O Sr O", "tags": "1110001011101001010110000001010001111000110010010101001010110110100101012222112221122111111211222121212111221111211122122111122222122121222111221111111111111111", "positions_angstrom": [[2.201, 4.413, 11.343], [0.467, 9.174, 12.502], [4.654, 0.156, 10.166], [1.648, 9.165, 5.821], [3.771, 7.743, 5.443], [7.476, 1.032, 6.084], [2.851, 1.284, 14.783], [8.667, 5.42, 8.497], [1.894, 9.558, 13.117], [2.294, 8.418, 14.225], [7.779, 3.655, 11.459], [5.131, 8.196, 6.23], [9.97, 3.414, 14.429], [7.151, 5.95, 8.377], [3.136, 3.356, 7.386], [1.981, 9.225, 17.538], [9.757, 3.975, 6.475], [9.118, 5.434, 10.058], [4.71, 3.02, 7.358], [7.125, 1.42, 10.066], [2.034, 4.158, 9.695], [0.182, 9.459, 6.437], [2.316, 7.725, 6.14], [6.136, 0.165, 8.106], [9.752, 8.157, 6.1], [8.655, 4.036, 7.664], [6.038, 0.501, 6.547], [3.13, 9.511, 12.012], [9.465, 2.635, 5.67], [4.68, 2.902, 12.953], [4.958, 1.707, 6.42], [1.26, 6.576, 5.72], [10.224, 6.617, 6.285], [4.31, 9.236, 10.929], [5.595, 3.6, 14.077], [7.235, 2.117, 11.526], [9.561, 6.408, 16.151], [5.891, 5.716, 7.388], [1.317, 1.88, 8.688], [0.708, 3.971, 7.192], [5.688, 1.159, 9.352], [8.303, 5.162, 11.476], [0.189, 0.71, 8.847], [9.818, 6.382, 7.856], [8.41, 8.618, 11.662], [0.458, 9.828, 8.013], [9.933, 0.17, 5.721], [8.134, 1.265, 12.55], [9.016, 1.282, 6.438], [3.539, 3.764, 12.092], [6.062, 6.858, 6.214], [10.413, 0.239, 10.316], [9.345, 1.273, 8.058], [4.539, 5.926, 8.28], [3.628, 8.006, 10.018], [2.402, 7.455, 7.75], [7.147, 6.287, 11.541], [9.585, 5.311, 5.547], [0.097, 4.42, 13.35], [5.656, 2.223, 11.861], [4.741, 8.423, 7.801], [4.522, 6.351, 13.825], [5.592, 7.224, 14.592], [5.104, 2.772, 8.903], [7.061, 7.859, 12.035], [5.697, 9.625, 5.724], [1.774, 3.389, 8.257], [2.101, 6.011, 11.598], [5.662, 4.224, 6.789], [9.409, 5.36, 12.648], [3.788, 7.325, 8.556], [5.687, 8.6, 11.526], [4.347, 4.554, 23.117], [7.848, 9.807, 23.135], [6.097, 1.89, 22.02], [7.847, 0.775, 21.743], [4.214, 2.287, 17.8], [7.754, 2.378, 17.722], [6.099, 8.513, 23.504], [4.348, 3.302, 21.532], [7.851, 8.556, 21.55], [5.069, 8.624, 15.221], [2.457, 9.925, 19.79], [6.095, 5.702, 23.55], [6.094, 0.456, 23.556], [0.377, 4.15, 17.23], [6.095, 2.464, 19.884], [3.256, 8.513, 16.103], [4.148, 8.687, 19.497], [6.043, 6.526, 17.894], [6.112, 7.677, 19.796], [4.347, 0.774, 21.735], [9.366, 6.117, 18.269], [0.866, 3.348, 19.227], [4.347, 9.809, 23.132], [0.847, 0.776, 21.736], [0.847, 4.556, 23.122], [7.916, 3.441, 19.421], [4.35, 8.554, 21.548], [9.275, 0.913, 18.009], [7.846, 4.554, 23.12], [2.271, 2.647, 15.407], [2.597, 0.459, 23.553], [9.483, 2.058, 19.807], [4.643, 10.358, 18.558], [2.419, 4.505, 19.107], [2.599, 7.144, 22.029], [9.594, 3.262, 23.496], [0.846, 1.655, 17.908], [0.748, 6.878, 17.991], [4.113, 3.522, 19.372], [1.05, 8.46, 19.287], [9.6, 8.515, 23.506], [8.014, 8.806, 19.466], [9.727, 4.577, 19.558], [3.247, 0.255, 16.001], [7.848, 6.03, 21.737], [9.596, 1.893, 22.024], [4.977, 4.917, 18.216], [9.599, 7.146, 22.03], [2.599, 5.703, 23.55], [2.65, 7.356, 19.954], [1.094, 5.446, 14.163], [9.865, 9.681, 18.93], [2.58, 2.066, 19.866], [2.598, 3.263, 23.488], [0.843, 3.302, 21.538], [9.598, 0.458, 23.557], [2.597, 1.892, 22.018], [7.847, 3.303, 21.535], [4.435, 7.757, 17.718], [9.597, 5.703, 23.55], [0.849, 6.027, 21.736], [2.753, 6.526, 15.988], [0.848, 8.553, 21.548], [0.926, 5.762, 16.216], [0.847, 9.809, 23.131], [6.098, 7.145, 22.028], [6.096, 3.261, 23.489], [2.784, 0.693, 18.17], [7.535, 5.17, 18.463], [7.917, 7.664, 17.827], [4.349, 6.028, 21.732], [2.597, 8.515, 23.502], [4.032, 1.616, 13.735], [6.228, 6.392, 15.883], [9.39, 10.335, 11.861], [2.648, 6.558, 13.465], [0.405, 2.458, 15.954], [5.988, 1.243, 18.297], [7.466, 10.426, 18.51], [7.827, 2.468, 14.78], [4.196, 4.377, 15.868], [0.339, 7.697, 10.625], [1.746, 0.493, 13.864], [9.425, 0.922, 16.056], [6.925, 7.706, 13.691], [0.92, 3.72, 12.122], [8.46, 8.368, 15.524], [9.551, 7.371, 19.906]]}, "structure_after_r2SCAN": {"cell_angstrom": [10.5, 10.5, 29.0], "elements": "Si O O O O O Si Si Si O O Si O O O O Si O Si O O Si Si O O O Si O O Si O O Si Si O Si O Si O O Si Si Si O O O O O Si O O O O O O O O O Si O O O Si O Si O Si O O O Si O Hf Hf Hf O O O O O O O O O O O O Hf Hf Hf O O Hf Hf Hf O Hf Hf O Hf Hf O O O O O Hf O O O Hf Hf O Hf O O O Hf O Hf O O O O O O O O Hf O O O O O O Hf Hf Hf O Hf O O O O O O Mg Mg Mg Mg O Sr Sr Sr O O O O Sr O", "tags": "1110001011101001010110000001010001111000110010010101001010110110100101012222112221122111111211222121212111221111211122122111122222122121222111221111111111111111", "positions_angstrom": [[2.046, 4.604, 11.253], [0.183, 9.285, 12.488], [4.546, 0.221, 10.109], [1.648, 9.165, 5.821], [3.771, 7.743, 5.443], [7.476, 1.032, 6.084], [2.671, 1.501, 14.51], [8.667, 5.42, 8.497], [1.644, 9.73, 12.966], [2.11, 8.634, 14.074], [7.715, 3.779, 11.412], [5.131, 8.196, 6.23], [9.78, 3.644, 14.294], [7.151, 5.95, 8.377], [3.136, 3.356, 7.386], [1.782, 9.611, 17.326], [9.757, 3.975, 6.475], [9.077, 5.514, 10.053], [4.71, 3.02, 7.358], [7.074, 1.429, 10.095], [1.953, 4.24, 9.635], [0.182, 9.459, 6.437], [2.316, 7.725, 6.14], [6.136, 0.165, 8.106], [9.752, 8.157, 6.1], [8.655, 4.036, 7.664], [6.038, 0.501, 6.547], [2.835, 9.621, 11.804], [9.465, 2.635, 5.67], [4.508, 3.079, 12.803], [4.958, 1.707, 6.42], [1.26, 6.576, 5.72], [10.224, 6.617, 6.285], [4.144, 9.32, 10.872], [5.362, 3.731, 13.994], [7.117, 2.259, 11.495], [9.317, 6.709, 15.979], [5.891, 5.716, 7.388], [1.317, 1.88, 8.688], [0.708, 3.971, 7.192], [5.654, 1.17, 9.342], [8.178, 5.312, 11.422], [0.189, 0.71, 8.847], [9.818, 6.382, 7.856], [8.204, 8.768, 11.478], [0.458, 9.828, 8.013], [9.933, 0.17, 5.721], [7.958, 1.405, 12.563], [9.016, 1.282, 6.438], [3.384, 3.987, 11.995], [6.062, 6.858, 6.214], [10.375, 0.23, 10.305], [9.345, 1.273, 8.058], [4.539, 5.926, 8.28], [3.578, 8.04, 9.983], [2.402, 7.455, 7.75], [6.991, 6.411, 11.421], [9.585, 5.311, 5.547], [-0.06, 4.664, 13.26], [5.534, 2.474, 11.709], [4.741, 8.423, 7.801], [4.37, 6.582, 13.611], [5.423, 7.441, 14.424], [5.104, 2.772, 8.903], [6.9, 7.981, 11.934], [5.697, 9.625, 5.724], [1.774, 3.389, 8.257], [1.928, 6.206, 11.445], [5.662, 4.224, 6.789], [9.233, 5.603, 12.609], [3.788, 7.325, 8.556], [5.495, 8.723, 11.542], [4.083, 5.059, 22.895], [7.583, 10.312, 22.913], [5.832, 2.395, 21.798], [7.583, 1.28, 21.521], [3.938, 2.754, 17.558], [7.544, 2.866, 17.46], [5.834, 9.018, 23.283], [4.084, 3.806, 21.31], [7.586, 9.061, 21.328], [4.891, 8.87, 14.974], [2.178, 10.397, 19.554], [5.83, 6.207, 23.328], [5.829, 0.961, 23.334], [0.484, 4.453, 16.95], [5.842, 2.936, 19.652], [3.094, 8.856, 15.918], [3.88, 9.161, 19.29], [5.771, 6.943, 17.703], [5.856, 8.158, 19.59], [4.083, 1.279, 21.513], [9.054, 6.628, 18.044], [0.659, 3.776, 18.987], [4.082, 10.314, 22.91], [0.582, 1.28, 21.514], [0.582, 5.061, 22.901], [7.677, 3.892, 19.197], [4.085, 9.059, 21.327], [9.029, 1.332, 17.814], [7.581, 5.059, 22.899], [2.11, 2.879, 15.089], [2.333, 0.964, 23.331], [9.247, 2.52, 19.593], [4.396, 10.835, 18.373], [2.17, 4.984, 19.08], [2.334, 7.649, 21.808], [9.329, 3.767, 23.274], [0.597, 2.011, 17.678], [0.47, 7.328, 17.781], [3.856, 3.97, 19.179], [0.788, 8.918, 19.065], [9.336, 9.02, 23.284], [7.714, 9.262, 19.236], [9.508, 4.997, 19.156], [3.103, 0.551, 15.769], [7.583, 6.535, 21.515], [9.332, 2.398, 21.802], [4.681, 5.367, 18.035], [9.334, 7.65, 21.809], [2.334, 6.208, 23.328], [2.387, 7.836, 19.734], [0.944, 5.697, 14.046], [9.589, 10.102, 18.68], [2.336, 2.502, 19.627], [2.334, 3.768, 23.266], [0.578, 3.807, 21.317], [9.334, 0.963, 23.335], [2.333, 2.396, 21.797], [7.582, 3.808, 21.313], [4.232, 8.229, 17.53], [9.332, 6.208, 23.329], [0.584, 6.532, 21.514], [2.601, 6.857, 15.865], [0.583, 9.058, 21.327], [0.756, 6.163, 16.076], [0.583, 10.314, 22.909], [5.833, 7.65, 21.807], [5.832, 3.766, 23.268], [2.542, 1.119, 17.928], [7.239, 5.69, 18.434], [7.626, 8.153, 17.548], [4.084, 6.532, 21.51], [2.333, 9.02, 23.281], [3.834, 1.728, 13.417], [5.935, 6.591, 15.739], [9.164, 10.475, 11.766], [2.496, 6.787, 13.294], [0.28, 2.752, 15.745], [5.72, 1.72, 18.072], [7.201, 10.931, 18.368], [7.61, 2.78, 14.732], [3.956, 4.66, 15.708], [0.193, 7.922, 10.478], [1.522, 0.688, 13.659], [9.168, 1.158, 15.867], [6.826, 7.85, 13.589], [0.744, 3.952, 12.026], [8.452, 8.816, 15.246], [9.263, 7.843, 19.689]]}, "run_times": ["melt and quench of 2 cells with the learned potential PET-MAD, 64 runs (160 atoms): 1,977 to 6,755 s each on 4 vCPUs (AMD EPYC, Intel Xeon).", "r²SCAN relaxation, 128 runs (160 atoms): 87 to 1,146 s each on 16 vCPUs (AMD EPYC, Intel Xeon).", "HSE06 single point, 4 runs (160 atoms): 406 to 487 s each on 16 vCPUs (AMD EPYC)."]}